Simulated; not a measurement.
{"formula": "Pb3TeO6", "space_group": "R-3", "property": "effective masses", "method": {"name": "r²SCAN without spin–orbit coupling or phonons, as the bare bands' conductivity masses, averaged over each edge's carriers at 300 K", "program": "The DFT code and BoltzTraP2 26.3.1", "known_error": "Without spin–orbit coupling, masses in compounds of Tl, Pb, Bi, Po or At can be far off, and in our tests on two lead chalcogenides were about four times the measured ones or more."}, "notes": ["A carrier's mass is the harmonic mean over directions.", "The distance to the next band is the least at one k-point, among the states within 0.1 eV of the edge.", "Spin–orbit coupling on its heavy atoms can change the masses markedly.", "Coordinates of k are in the reciprocal axes of the conventional cell.", "The remaining notes are on the crystal's structure and ground state.", "The gap in r²SCAN is typically 20 to 30% too narrow, by our tests.", "With spin–orbit coupling a gap in r²SCAN is usually too narrow, so it needn't be nearer the real one than the gap without."], "structure": {"cell": {"a": 10.413, "c": 10.856}, "sites": [["Pb", "18f", 0.0363, 0.2602, 0.2057], ["Te", "3a", 0, 0, 0], ["Te", "3b", 0, 0, 0.5], ["O", "18f", 0.0098, 0.156, 0.896], ["O", "18f", 0.0553, 0.1766, 0.4005]], "relaxed_in": "r²SCAN", "starting_structure": "a calculated one from the Alexandria database"}, "values": {"electron_mass_mₑ": 1.0, "electron_masses_by_direction_mₑ": {"in the ab plane": 0.84, "along c": 1.8}, "electron_density_of_states_mass_mₑ": 1.7, "effective_density_of_conduction_states_at_300_K_per_cm3": 5.3e+19, "conduction_bottom_at": "near k = (0, 0, 0.94)", "distance_to_the_next_conduction_band_eV": 0.45, "hole_mass_mₑ": 1.8, "hole_masses_by_direction_mₑ": {"in the ab plane": 1.5, "along c": 2.9}, "hole_density_of_states_mass_mₑ": 5.6, "effective_density_of_valence_states_at_300_K_per_cm3": 3.3e+20, "valence_top_at": "near k = (0.08, 0.5, 0.43)", "distance_to_the_next_valence_band_eV": 0.02}, "ground_state": {"method": "r²SCAN", "program": "dft", "energy_above_hull_meV_per_atom": 48, "magnetic_order": "none"}, "run_times": {"this_property": ["r²SCAN single point with band energies, 5 runs (20 atoms, 54 k-points): from 29 s (bands at 32 k-points) to 95 s (bands at 320 k-points) on 16 vCPUs (Intel Xeon), summing to 3.9 min.", "r²SCAN single point with band energies, 2 runs (20 atoms, 54 k-points): 18 s (bands at 2 k-points) and 28 s (bands at 16 k-points) on 4 vCPUs (Intel Xeon).", "BoltzTraP2, band interpolation and Boltzmann transport (20 atoms, 6 bands, 494 irreducible k-points): 16 s on 4 vCPUs (Intel Xeon).", "Together these used 66 vCPU-minutes."]}}